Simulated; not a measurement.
{"formula": "LaMn2C2", "space_group": "Fddd", "property": "Bader charges", "method": {"name": "r²SCAN, with Bader's analysis of the density", "program": "our DFT code", "known_error": "In our tests on over 100 crystals, our DFT code's and VASP's mean charges of an element differed by 0.01 e in the median, and by about 0.3 e at most, in perchlorates, where our DFT code's match a calculation with all the electrons."}, "notes": ["A Bader charge is not an oxidation state: in a salt it's usually smaller, and in an alloy it also counts how the atoms share the space.", "Our own script averages the atoms' charges, and gives any maximum of the density on a bond between two like atoms of a non-metal or metalloid to those atoms.", "Electrons between the atoms, as in an electride, count as an atom's unless the density has a maximum there.", "The remaining notes are on the crystal's structure and ground state.", "r²SCAN can give a metal moments that are too large, or that the real one lacks, and can choose the wrong order."], "caution": "The crystal's structure or ground state is in some doubt; see the notes after the results.", "structure": {"origin_choice": 2, "cell": {"a": 6.286, "b": 8.865, "c": 9.366}, "sites": [["La", "8a", 0.125, 0.125, 0.125], ["Mn", "16g", 0.125, 0.125, 0.4916], ["C", "16f", 0.125, 0.4414, 0.125]], "relaxed_in": "r²SCAN", "starting_structure": "a calculated one from the Alexandria database"}, "values": {"mean_charges_e": {"La": 1.45, "Mn": 0.83, "C": -1.56}, "mean_basin_volumes_Å3": {"La": 19.7, "Mn": 10.1, "C": 12.7}}, "ground_state": {"method": "r²SCAN", "program": "our DFT code", "energy_above_hull_meV_per_atom": 93, "magnetic_order": "antiferromagnetic"}, "notes_on_the_results": {"notes": ["The remaining notes are on the crystal's structure and ground state.", "Another structure of this formula, one from OQMD in space group I4/mmm, lies 30 meV per atom below the crystal."]}, "run_times": {"this_property": ["Our DFT code, r²SCAN single point with Bader charges (10 atoms, 9×9×9 k-mesh, spin-polarised): 57 s on 16 vCPUs (AMD EPYC)."]}}